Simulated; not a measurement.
{"material": "β-Al₁.₂₅Ga₀.₇₅O₃/β-Al₀.₇₅In₀.₂₅GaO₃ on β-Al₀.₇₅In₀.₂₅GaO₃(010)", "family": "junctions of β-Ga₂O₃'s alloys", "design": {"substrate": "beta-Al0.75In0.25GaO3", "face": "010", "first": "beta-Al1.25Ga0.75O3", "second": "beta-Al0.75In0.25GaO3"}, "junction": "β-Al₁.₂₅Ga₀.₇₅O₃/β-Al₀.₇₅In₀.₂₅GaO₃ on β-Al₀.₇₅In₀.₂₅GaO₃(010)", "structure": "β-gallia", "substrate": "β-Al₀.₇₅In₀.₂₅GaO₃", "face": "(010)", "method": {"program": "dft", "version": "0.2.0 for most permittivities and relaxations of superlattices", "settings": "PAW at 520 eV. Each layer is relaxed in r²SCAN as a strained bulk crystal. Its band edges are those of a dielectric-dependent hybrid, which is PBE0 with its share of exact exchange set once to the inverse of the layer's electronic permittivity in r²SCAN. r²SCAN adds the shifts from a finer k-mesh and from spin–orbit coupling. The potentials at the atoms of an r²SCAN superlattice line up the two layers, whose middles are held while the interfaces relax, and the barriers are the mean of its two interfaces'."}, "check_against_measurements": {"summary": "The barrier for electrons was compared with 10 measured junctions of β-(Al,Ga)₂O₃ on β-Ga₂O₃ (Bhuiyan et al., 2020, 2021 and 2023; Wakabayashi et al., 2018), each a valence offset from photoemission plus measured gaps, with up to 52% Al, which was rounded to eighths. Its mean error was 0.07 eV in a value and 0.12 eV in a change between two junctions, but nine of the ten come from one laboratory and are uncertain by 0.15 to 0.2 eV, and four are on (100), which isn't offered here since its calculated value depends by up to 0.2 eV on where the alloy's cell is cut. The barrier for holes, on which the type of alignment rests, failed its check, and the face's effect, alloys with In or more Al, other substrates and the gaps are unchecked.", "properties": {"barrier for electrons": {"bar": "met", "least_change_taken_as_resolved": "0.2 eV"}}, "failed": {"barrier for holes": "an error in a change of 0.133 eV, against a bar of 0.06 and 0.125 for predicting no change"}}, "warnings": "An alloy is one small ordered cell, the interfaces are undoped, and the atoms don't vibrate. Whether a layer could be grown, or would relax its strain, separate or take another structure, is untested.", "definitions": "The barrier for electrons is the second layer's conduction edge less the first's, and that for holes is the first's valence edge less the second's. Of the four methods, the last is the result, and the only one that the check against measurements speaks of. The substrate only sets the lattice in the plane. Strain is positive under tension, against a lattice that in an alloy is interpolated linearly between calculated ones.", "barriers_from_the_first_layer_into_the_second_eV": {"r²SCAN": {"electrons": -0.681, "holes": 0.081}, "HSE06": {"electrons": -0.673, "holes": 0.046}, "dielectric-dependent hybrid": {"electrons": -0.753, "holes": -0.1}, "that hybrid with spin–orbit coupling": {"electrons": -0.753, "holes": -0.099}}, "calculated_alignment": "between straddling and staggered, as one barrier is under 0.1 eV", "layers": [{"material": "β-Al₁.₂₅Ga₀.₇₅O₃", "is_an_ordered_model_of_an_alloy": true, "strains_along_the_cell_vectors_in_the_plane_percent": [1.76, 2.45], "principal_strains_in_the_plane_percent": [1.61, 2.84], "strain_along_the_growth_percent": -1.6, "mean_bonds_A": {"Al–O": 1.946, "Al–O in tetrahedra": 1.796, "Ga–O in tetrahedra": 1.851}, "electronic_permittivity_r2scan": 3.27, "share_of_exact_exchange": 0.306, "orbitals_of_the_edges_r2scan": {"valence": {"O 2p": 0.979, "Al 3p": 0.007, "Ga 4p": 0.007}, "conduction": {"O 2s": 0.296, "O 2p": 0.069, "Al 3s": 0.233, "Al 3p": 0.006, "Ga 4s": 0.377, "Ga 4p": 0.02}}, "gap_eV": {"r²SCAN": 3.935, "HSE06": 5.069, "dielectric-dependent hybrid": 6.4, "that hybrid with spin–orbit coupling": 6.4}, "structure_before_relaxing_A": {"symbols": ["O", "O", "O", "O", "O", "O", "O", "O", "O", "O", "O", "O", "Al", "Al", "Al", "Al", "Al", "Ga", "Ga", "Ga"], "cell": [[5.79, 0.0, 0.0], [-2.845791, 11.933369, 0.0], [0.0, 0.0, 2.919285]], "positions": [[0.167344, 1.969006, 0.0], [2.767448, 2.064473, 0.0], [0.076518, 5.918951, 0.0], [2.867691, 6.014418, 0.0], [0.176761, 9.868896, 0.0], [2.776865, 9.964363, 0.0], [4.290587, 0.047733, 1.459642], [1.599656, 3.902212, 1.459642], [4.19976, 3.997679, 1.459642], [-1.255551, 7.93569, 1.459642], [1.344553, 8.031157, 1.459642], [-1.346378, 11.885636, 1.459642], [3.004371, 4.057345, 0.0], [-0.060162, 7.876024, 0.0], [1.362733, 1.909339, 1.459642], [1.581476, 10.02403, 1.459642], [4.346929, 1.074003, 0.0], [-1.40272, 10.859366, 0.0], [0.020176, 4.892681, 1.459642], [2.924033, 7.040688, 1.459642]]}, "structure_after_relaxing_A": {"symbols": ["O", "O", "O", "O", "O", "O", "O", "O", "O", "O", "O", "O", "Al", "Al", "Al", "Al", "Al", "Ga", "Ga", "Ga"], "cell": [[5.79, 0.0, 0.0], [-2.845791, 11.933369, 0.0], [0.0, 0.0, 2.910784]], "positions": [[0.171907, 1.883749, 0.0], [2.801223, 2.06256, 0.0], [0.085698, 5.986408, 0.0], [2.863728, 5.93442, 0.0], [0.186723, 9.857862, 0.0], [2.717443, 10.026542, 0.0], [4.292039, 0.066625, 1.455392], [1.599773, 3.840238, 1.455392], [4.161412, 4.016739, 1.455392], [-1.211508, 7.918021, 1.455392], [1.342564, 8.074538, 1.455392], [-1.329755, 11.944571, 1.455392], [2.973547, 4.034688, 0.0], [-0.012273, 7.875409, 0.0], [1.383386, 1.881694, 1.455392], [1.534716, 10.077988, 1.455392], [4.355826, 1.080074, 0.0], [-1.422802, 10.847305, 0.0], [0.00875, 4.873826, 1.455392], [2.939694, 7.050435, 1.455392]]}}, {"material": "β-Al₀.₇₅In₀.₂₅GaO₃", "is_an_ordered_model_of_an_alloy": true, "strains_along_the_cell_vectors_in_the_plane_percent": [0.0, 0.0], "principal_strains_in_the_plane_percent": [0.0, 0.0], "strain_along_the_growth_percent": -0.49, "mean_bonds_A": {"In–O": 2.13, "Al–O": 1.947, "Ga–O in tetrahedra": 1.844}, "electronic_permittivity_r2scan": 3.49, "share_of_exact_exchange": 0.287, "orbitals_of_the_edges_r2scan": {"valence": {"O 2p": 0.982, "Ga 3d": 0.01}, "conduction": {"O 2s": 0.294, "O 2p": 0.073, "In 5s": 0.153, "Al 3s": 0.122, "Ga 4s": 0.344, "Ga 4p": 0.009}}, "gap_eV": {"r²SCAN": 3.335, "HSE06": 4.442, "dielectric-dependent hybrid": 5.547, "that hybrid with spin–orbit coupling": 5.548}, "structure_before_relaxing_A": {"symbols": ["O", "O", "O", "O", "O", "O", "O", "O", "O", "O", "O", "O", "In", "Al", "Al", "Al", "Ga", "Ga", "Ga", "Ga"], "cell": [[5.79, 0.0, 0.0], [-2.845791, 11.933369, 0.0], [0.0, 0.0, 3.037]], "positions": [[0.167344, 1.969006, 0.0], [2.767448, 2.064473, 0.0], [0.076518, 5.918951, 0.0], [2.867691, 6.014418, 0.0], [0.176761, 9.868896, 0.0], [2.776865, 9.964363, 0.0], [4.290587, 0.047733, 1.5185], [1.599656, 3.902212, 1.5185], [4.19976, 3.997679, 1.5185], [-1.255551, 7.93569, 1.5185], [1.344553, 8.031157, 1.5185], [-1.346378, 11.885636, 1.5185], [3.004371, 4.057345, 0.0], [-0.060162, 7.876024, 0.0], [1.362733, 1.909339, 1.5185], [1.581476, 10.02403, 1.5185], [4.346929, 1.074003, 0.0], [-1.40272, 10.859366, 0.0], [0.020176, 4.892681, 1.5185], [2.924033, 7.040688, 1.5185]]}, "structure_after_relaxing_A": {"symbols": ["O", "O", "O", "O", "O", "O", "O", "O", "O", "O", "O", "O", "In", "Al", "Al", "Al", "Ga", "Ga", "Ga", "Ga"], "cell": [[5.79, 0.0, 0.0], [-2.845791, 11.933369, 0.0], [0.0, 0.0, 3.022105]], "positions": [[0.161648, 1.794958, -0.0], [2.673943, 1.900248, -0.0], [0.14448, 6.068286, 0.0], [2.919222, 6.204329, 0.0], [0.187159, 9.857999, -0.0], [2.715973, 9.954465, -0.0], [4.26565, -0.07098, 1.511052], [1.460451, 3.779613, 1.511052], [4.383364, 3.977913, 1.511052], [-1.143533, 7.99454, 1.511052], [1.336253, 8.132094, 1.511052], [-1.394857, 11.852549, 1.511052], [2.978129, 4.076707, 0.0], [0.004261, 7.948561, 0.0], [1.295653, 1.781348, 1.511052], [1.540155, 10.031874, 1.511052], [4.304867, 0.977028, -0.0], [-1.437656, 10.811824, -0.0], [0.067707, 5.015073, 1.511052], [2.979221, 7.245262, 1.511052]]}}], "superlattice": {"thicknesses_A": {"β-Al₀.₇₅In₀.₂₅GaO₃": 10.6, "β-Al₁.₂₅Ga₀.₇₅O₃": 10.2}, "atoms_held": [2, 5, 9, 12, 16, 19, 22, 25, 29, 32, 36, 39, 44, 47, 50, 53, 58, 61, 64, 67, 71, 74, 78, 81, 85, 88, 93, 96, 100, 103, 107, 110, 113, 116, 121, 124, 127, 130, 135, 138], "structure_before_relaxing_A": {"symbols": ["O", "O", "O", "O", "O", "O", "O", "O", "O", "O", "O", "O", "O", "O", "O", "O", "O", "O", "O", "O", "O", "O", "O", "O", "O", "O", "O", "O", "O", "O", "O", "O", "O", "O", "O", "O", "O", "O", "O", "O", "O", "O", "In", "In", "In", "In", "Al", "Al", "Al", "Al", "Al", "Al", "Al", "Al", "Al", "Al", "Ga", "Ga", "Ga", "Ga", "Ga", "Ga", "Ga", "Ga", "Ga", "Ga", "Ga", "Ga", "Ga", "Ga", "O", "O", "O", "O", "O", "O", "O", "O", "O", "O", "O", "O", "O", "O", "O", "O", "O", "O", "O", "O", "O", "O", "O", "O", "O", "O", "O", "O", "O", "O", "O", "O", "O", "O", "O", "O", "O", "O", "O", "O", "O", "O", "Al", "Al", "Al", "Al", "Al", "Al", "Al", "Al", "Al", "Al", "Al", "Al", "Al", "Al", "Al", "Al", "Al", "Ga", "Ga", "Ga", "Ga", "Ga", "Ga", "Ga", "Ga", "Ga", "Ga", "Ga"], "cell": [[5.79, 0.0, 0.0], [-2.845791, 11.933369, 0.0], [0.0, 0.0, 20.765112]], "positions": [[0.161648, 1.794958, 0.0], [0.161648, 1.794958, 3.022105], [0.161648, 1.794958, 6.04421], [0.161648, 1.794958, 9.066315], [2.673943, 1.900248, 3.022105], [2.673943, 1.900248, 6.04421], [2.673943, 1.900248, 9.066315], [0.14448, 6.068286, 0.0], [0.14448, 6.068286, 3.022105], [0.14448, 6.068286, 6.04421], [0.14448, 6.068286, 9.066315], [2.919222, 6.204329, 3.022105], [2.919222, 6.204329, 6.04421], [2.919222, 6.204329, 9.066315], [0.187159, 9.857999, 0.0], [0.187159, 9.857999, 3.022105], [0.187159, 9.857999, 6.04421], [0.187159, 9.857999, 9.066315], [2.715973, 9.954465, 3.022105], [2.715973, 9.954465, 6.04421], [2.715973, 9.954465, 9.066315], [1.419859, 11.862389, 1.511052], [1.419859, 11.862389, 4.533157], [1.419859, 11.862389, 7.555262], [1.460451, 3.779613, 1.511052], [1.460451, 3.779613, 4.533157], [1.460451, 3.779613, 7.555262], [1.460451, 3.779613, 10.577367], [4.383364, 3.977913, 1.511052], [4.383364, 3.977913, 4.533157], [4.383364, 3.977913, 7.555262], [-1.143533, 7.99454, 1.511052], [-1.143533, 7.99454, 4.533157], [-1.143533, 7.99454, 7.555262], [-1.143533, 7.99454, 10.577367], [1.336253, 8.132094, 1.511052], [1.336253, 8.132094, 4.533157], [1.336253, 8.132094, 7.555262], [-1.394857, 11.852549, 1.511052], [-1.394857, 11.852549, 4.533157], [-1.394857, 11.852549, 7.555262], [-1.394857, 11.852549, 10.577367], [2.978129, 4.076707, 0.0], [2.978129, 4.076707, 3.022105], [2.978129, 4.076707, 6.04421], [2.978129, 4.076707, 9.066315], [0.004261, 7.948561, 3.022105], [0.004261, 7.948561, 6.04421], [0.004261, 7.948561, 9.066315], [1.295653, 1.781348, 1.511052], [1.295653, 1.781348, 4.533157], [1.295653, 1.781348, 7.555262], [1.540155, 10.031874, 1.511052], [1.540155, 10.031874, 4.533157], [1.540155, 10.031874, 7.555262], [1.540155, 10.031874, 10.577367], [4.304867, 0.977028, 0.0], [4.304867, 0.977028, 3.022105], [4.304867, 0.977028, 6.04421], [4.304867, 0.977028, 9.066315], [-1.437656, 10.811824, 3.022105], [-1.437656, 10.811824, 6.04421], [-1.437656, 10.811824, 9.066315], [0.067707, 5.015073, 1.511052], [0.067707, 5.015073, 4.533157], [0.067707, 5.015073, 7.555262], [2.979221, 7.245262, 1.511052], [2.979221, 7.245262, 4.533157], [2.979221, 7.245262, 7.555262], [2.979221, 7.245262, 10.577367], [0.171907, 1.883749, 12.03276], [0.171907, 1.883749, 14.943544], [0.171907, 1.883749, 17.854328], [2.801223, 2.06256, 12.03276], [2.801223, 2.06256, 14.943544], [2.801223, 2.06256, 17.854328], [2.801223, 2.06256, 0.0], [0.085698, 5.986408, 12.03276], [0.085698, 5.986408, 14.943544], [0.085698, 5.986408, 17.854328], [2.863728, 5.93442, 12.03276], [2.863728, 5.93442, 14.943544], [2.863728, 5.93442, 17.854328], [2.863728, 5.93442, 0.0], [0.186723, 9.857862, 12.03276], [0.186723, 9.857862, 14.943544], [0.186723, 9.857862, 17.854328], [2.717443, 10.026542, 12.03276], [2.717443, 10.026542, 14.943544], [2.717443, 10.026542, 17.854328], [2.717443, 10.026542, 0.0], [4.292039, 0.066625, 10.577368], [4.292039, 0.066625, 13.488151], [4.292039, 0.066625, 16.398936], [4.292039, 0.066625, 19.30972], [1.599773, 3.840238, 13.488151], [1.599773, 3.840238, 16.398936], [1.599773, 3.840238, 19.30972], [4.161412, 4.016739, 10.577368], [4.161412, 4.016739, 13.488151], [4.161412, 4.016739, 16.398936], [4.161412, 4.016739, 19.30972], [-1.211508, 7.918021, 13.488151], [-1.211508, 7.918021, 16.398936], [-1.211508, 7.918021, 19.30972], [1.342564, 8.074538, 10.577368], [1.342564, 8.074538, 13.488151], [1.342564, 8.074538, 16.398936], [1.342564, 8.074538, 19.30972], [1.516036, 0.011202, 13.488151], [1.516036, 0.011202, 16.398936], [1.516036, 0.011202, 19.30972], [2.973547, 4.034688, 12.03276], [2.973547, 4.034688, 14.943544], [2.973547, 4.034688, 17.854328], [-0.012273, 7.875409, 12.03276], [-0.012273, 7.875409, 14.943544], [-0.012273, 7.875409, 17.854328], [-0.012273, 7.875409, 0.0], [1.383386, 1.881694, 10.577368], [1.383386, 1.881694, 13.488151], [1.383386, 1.881694, 16.398936], [1.383386, 1.881694, 19.30972], [1.534716, 10.077988, 13.488151], [1.534716, 10.077988, 16.398936], [1.534716, 10.077988, 19.30972], [4.355826, 1.080074, 12.03276], [4.355826, 1.080074, 14.943544], [4.355826, 1.080074, 17.854328], [-1.422802, 10.847305, 12.03276], [-1.422802, 10.847305, 14.943544], [-1.422802, 10.847305, 17.854328], [-1.422802, 10.847305, 0.0], [0.00875, 4.873826, 10.577368], [0.00875, 4.873826, 13.488151], [0.00875, 4.873826, 16.398936], [0.00875, 4.873826, 19.30972], [2.939694, 7.050435, 13.488151], [2.939694, 7.050435, 16.398936], [2.939694, 7.050435, 19.30972]]}, "structure_after_relaxing_A": {"symbols": ["O", "O", "O", "O", "O", "O", "O", "O", "O", "O", "O", "O", "O", "O", "O", "O", "O", "O", "O", "O", "O", "O", "O", "O", "O", "O", "O", "O", "O", "O", "O", "O", "O", "O", "O", "O", "O", "O", "O", "O", "O", "O", "In", "In", "In", "In", "Al", "Al", "Al", "Al", "Al", "Al", "Al", "Al", "Al", "Al", "Ga", "Ga", "Ga", "Ga", "Ga", "Ga", "Ga", "Ga", "Ga", "Ga", "Ga", "Ga", "Ga", "Ga", "O", "O", "O", "O", "O", "O", "O", "O", "O", "O", "O", "O", "O", "O", "O", "O", "O", "O", "O", "O", "O", "O", "O", "O", "O", "O", "O", "O", "O", "O", "O", "O", "O", "O", "O", "O", "O", "O", "O", "O", "O", "O", "Al", "Al", "Al", "Al", "Al", "Al", "Al", "Al", "Al", "Al", "Al", "Al", "Al", "Al", "Al", "Al", "Al", "Ga", "Ga", "Ga", "Ga", "Ga", "Ga", "Ga", "Ga", "Ga", "Ga", "Ga"], "cell": [[5.79, 0.0, 0.0], [-2.845791, 11.933369, 0.0], [0.0, 0.0, 20.765112]], "positions": [[0.16758, 1.855639, 0.032198], [0.158007, 1.810168, 3.036187], [0.161648, 1.794958, 6.04421], [0.166861, 1.849224, 9.061612], [2.672043, 1.905617, 3.040767], [2.673943, 1.900248, 6.04421], [2.683727, 1.916386, 9.052104], [0.114664, 6.024787, 0.012868], [0.143036, 6.068251, 3.028529], [0.14448, 6.068286, 6.04421], [0.114064, 6.017163, 9.079553], [2.920277, 6.199029, 3.037931], [2.919222, 6.204329, 6.04421], [2.899203, 6.177758, 9.021469], [0.187058, 9.861761, 0.025884], [0.189063, 9.862525, 3.030971], [0.187159, 9.857999, 6.04421], [0.185158, 9.856658, 9.070344], [2.717621, 9.948772, 3.031938], [2.715973, 9.954465, 6.04421], [2.710531, 9.985887, 9.052779], [1.420366, 11.873616, 1.526632], [1.419859, 11.862389, 4.533157], [1.418599, 11.869927, 7.561813], [1.474543, 3.784659, 1.515615], [1.460451, 3.779613, 4.533157], [1.47471, 3.782535, 7.568358], [1.539015, 3.808238, 10.693962], [4.390755, 3.955855, 1.504658], [4.383364, 3.977913, 4.533157], [4.378992, 3.96848, 7.573652], [-1.143467, 7.998453, 1.532458], [-1.143533, 7.99454, 4.533157], [-1.141481, 7.991377, 7.554899], [-1.18159, 7.955173, 10.551072], [1.330607, 8.130697, 1.530711], [1.336253, 8.132094, 4.533157], [1.332875, 8.130639, 7.556594], [-1.397622, 11.871719, 1.543547], [-1.394857, 11.852549, 4.533157], [-1.395612, 11.866739, 7.543818], [-1.364396, 11.895181, 10.529973], [2.99636, 4.081075, -0.01946], [2.984534, 4.078819, 3.018086], [2.978129, 4.076707, 6.04421], [2.998244, 4.075347, 9.114617], [0.007534, 7.947474, 3.031647], [0.004261, 7.948561, 6.04421], [-0.002216, 7.919654, 9.068098], [1.304923, 1.802867, 1.537355], [1.295653, 1.781348, 4.533157], [1.304502, 1.800449, 7.54698], [1.533242, 10.03861, 1.533515], [1.540155, 10.031874, 4.533157], [1.536708, 10.034592, 7.552152], [1.536303, 10.051183, 10.546664], [4.323115, 1.001457, 0.028042], [4.304522, 0.989877, 3.03363], [4.304867, 0.977028, 6.04421], [4.322024, 0.991636, 9.068462], [-1.438593, 10.808989, 3.034229], [-1.437656, 10.811824, 6.04421], [-1.433127, 10.822146, 9.045061], [0.07253, 4.999091, 1.532409], [0.067707, 5.015073, 4.533157], [0.070755, 5.000354, 7.547721], [2.978069, 7.257369, 1.544094], [2.979221, 7.245262, 4.533157], [2.978388, 7.248842, 7.545532], [2.956029, 7.142747, 10.569518], [0.167962, 1.826214, 12.024786], [0.171907, 1.883749, 14.943544], [0.169147, 1.839291, 17.850456], [2.798391, 2.03837, 12.028896], [2.801223, 2.06256, 14.943544], [2.794643, 2.042323, 17.858286], [2.683055, 1.920152, 0.047689], [0.107431, 6.032664, 12.041825], [0.085698, 5.986408, 14.943544], [0.108601, 6.031404, 17.827413], [2.86886, 5.960752, 11.992416], [2.863728, 5.93442, 14.943544], [2.869639, 5.962296, 17.886488], [2.900517, 6.180444, 0.07652], [0.184104, 9.851589, 12.033618], [0.186723, 9.857862, 14.943544], [0.18589, 9.857935, 17.839394], [2.71832, 9.99282, 12.019556], [2.717443, 10.026542, 14.943544], [2.723599, 9.994569, 17.85368], [2.712343, 9.983514, 0.042374], [4.27633, -0.008381, 10.614504], [4.291344, 0.055711, 13.495952], [4.292039, 0.066625, 16.398936], [4.27948, -0.004122, 19.255389], [1.59888, 3.840982, 13.495982], [1.599773, 3.840238, 16.398936], [1.538664, 3.814912, 19.177808], [4.270627, 3.998658, 10.758658], [4.162695, 4.029053, 13.516983], [4.161412, 4.016739, 16.398936], [4.274621, 3.99463, 19.118537], [-1.215572, 7.920782, 13.486391], [-1.211508, 7.918021, 16.398936], [-1.181251, 7.96197, 19.316466], [1.338513, 8.104532, 10.551712], [1.344021, 8.077911, 13.489767], [1.342564, 8.074538, 16.398936], [1.33805, 8.108321, 19.315948], [1.515098, -0.005847, 13.47378], [1.516036, 0.011202, 16.398936], [1.482535, -0.033197, 19.336157], [2.970944, 4.027343, 12.086535], [2.973547, 4.034688, 14.943544], [2.966967, 4.0325, 17.803001], [-0.010798, 7.904966, 12.032016], [-0.012273, 7.875409, 14.943544], [-0.006365, 7.903304, 17.842722], [-0.00051, 7.924239, 0.025773], [1.339617, 1.826558, 10.554634], [1.378872, 1.860291, 13.478858], [1.383386, 1.881694, 16.398936], [1.344167, 1.829936, 19.310895], [1.536498, 10.073742, 13.485939], [1.534716, 10.077988, 16.398936], [1.536683, 10.057257, 19.319169], [4.344247, 1.053806, 12.03319], [4.355826, 1.080074, 14.943544], [4.346228, 1.070466, 17.848511], [-1.429744, 10.829148, 12.012059], [-1.422802, 10.847305, 14.943544], [-1.42733, 10.83794, 17.854927], [-1.433519, 10.821879, 0.047907], [0.041875, 4.936059, 10.582649], [0.00853, 4.888643, 13.478568], [0.00875, 4.873826, 16.398936], [0.040473, 4.937851, 19.283012], [2.937529, 7.049777, 13.479894], [2.939694, 7.050435, 16.398936], [2.956927, 7.151841, 19.298733]]}}, "run_times": ["r²SCAN relaxation of a strained layer in the DFT code, 2 runs (20 atoms): 43 to 53 s each on 16 vCPUs (Intel Xeon).", "r²SCAN bands and permittivity of a strained layer in the DFT code, 2 runs (20 atoms): 64 to 137 s each on 16 vCPUs (AMD EPYC, Intel Xeon).", "r²SCAN, HSE06, dielectric-dependent hybrid and spin–orbit levels of a strained layer in the DFT code, 2 runs (20 atoms): 132 to 141 s each on 16 vCPUs (AMD EPYC, Intel Xeon).", "r²SCAN relaxation of the superlattice (140 atoms): 102 s on 16 vCPUs (AMD EPYC)."]}